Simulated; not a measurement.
{"material": "amorphous SiO₂/largely crystalline HfO₂ with an oxide layer of 75% Lu and 25% Pm", "family": "dipole layers between amorphous silica and largely crystalline hafnia", "design": {"dopant": "Pm", "codopant": "Lu", "share": 75}, "added_cations_1e14_per_cm2": {"Lu": 5.44, "Pm": 1.81}, "method": "Learned potentials made this structure. NEP89 quenched the two films, and PET-MAD relaxed them, and then, with every mass set to 25 u, melted the middle of the stack at 5000 K, held it at 3200 K for 4.5 ps, cooled it to 1400 K in 9 ps and then to 100 K, and relaxed it. r²SCAN in our DFT code at 500 eV (PAW, Γ point, dipole correction) then relaxed it for up to 12 steps, towards 0.12 eV/Å. Atoms tagged 0 stayed where the potentials put them, and those tagged 2 moved as one body. The undoped stacks' and crystalline oxides' values were calculated beforehand in our DFT code, with the same PAW files. A threshold shift is the vacuum step of a blank, which is the same stack with a layer of HfO₂, less this stack's. The learned potential is poor for open 4f shells, so it melted La in place of Pm, and only the DFT relaxation tells the two apart. There Pm is trivalent, with its 4f electrons held in the core, so their levels are left out of the gap.", "check_against_measurements": "This method missed its check: for six elements, differences between mean shifts were 0.32 V off, where 0.25 was allowed and predicting no change gives 0.44. That supports a large change's direction, and not its size. The other quantities are unchecked. No measured shift was compared for Lu. No measured shift was compared for Pm.", "limits": "There is no silicon channel, gate metal or fixed charge, and the layer was put at the interface by hand. The potentials have no explicit long-range electrostatics. PET-MAD's energies favour large dipoles more than r²SCAN's do, so it probably exaggerates differences between layers. The slab's free faces can set its gap. The melt's height is fixed by an assumed volume for each oxide, which the added thickness mostly repeats.", "note": "This is one small glass. Its step scatters from glass to glass by 0.6 to 1.2 V, depending on the layer, so only the mean of many is a prediction. A state's shares are as our DFT code divides it among the atoms, and another division would give other shares.", "caution": "Some of these results are doubtful; see the notes after them.", "zero_of_the_shifts": "The blank only adds HfO₂ to HfO₂, which should shift nothing, yet its vacuum step lies 0.26 ± 0.05 V from that of the stack with no layer, for an unknown cause. So the zero of these shifts is unsure by about that much, and those from the blank were mostly more negative than the measured ones.", "threshold_shift_of_all_cells_V": {"mean": -0.288, "standard_error": 0.068, "cells": 128, "mean_from_the_stack_with_no_layer": -0.024}, "r2SCAN": {"vacuum_step_hafnia_less_silica_eV": -0.372, "slab_gap_eV": 4.17, "highest_filled_state_shares": {"O": 0.89, "Si": 0.0, "Hf": 0.02, "Lu": 0.08, "Pm": 0.01}, "lowest_empty_state_shares": {"O": 0.56, "Si": 0.1, "Hf": 0.29, "Lu": 0.03, "Pm": 0.02}, "threshold_shift_V": -1.187, "largest_force_left_eV_per_angstrom": 0.108, "dopants": {"Lu": {"effective_coordination_number": 5.4, "oxygen_bond_angstrom": 2.198, "share_of_its_oxygens_on_Si": 0.56, "share_of_its_oxygens_on_Hf": 0.4}, "Pm": {"effective_coordination_number": 4.24, "oxygen_bond_angstrom": 2.351, "share_of_its_oxygens_on_Si": 0.4, "share_of_its_oxygens_on_Hf": 0.5}}, "Si_O_Si_bridges": 42, "oxygens_on_one_Si": 12, "O_O_bonds": 0}, "structure_from_the_learned_potentials": {"cell_angstrom": [10.5, 10.5, 29.0], "elements": "O O Si O O O O Si Si O O Si O O O Si O O Si Si Si O O Si O O O Si O O Si Si O O O O O Si Si O O O Si Si O O Si O O Si O O O O O O O O O Si O Si Si O O O O Si Si O O Si O Hf O Hf O Hf Hf O O Hf Hf O O O O Hf O O O O O O O Hf O Hf O Hf O Hf O O Hf O O Hf O O O Hf O Hf O O O O O Hf O O O Hf O O O O Hf Hf O Hf Hf Hf O O O Hf O O O O O Hf O Lu O Lu O O Pm O Lu Lu O Lu O O O Lu O O O Pm", "tags": "01110100010100111001001000001100110001001010111011101010000110101111011111221112112122221122211211111212211122222222111112111212122112122221122211111111111111111111", "positions_angstrom": [[2.293, 9.936, 7.104], [7.212, 0.41, 10.254], [4.747, 9.012, 10.845], [2.692, 5.558, 10.514], [10.026, 10.475, 7.309], [5.911, 1.423, 15.126], [7.614, 9.796, 6.0], [3.198, 8.731, 6.509], [0.568, 2.601, 8.577], [4.475, 2.159, 13.004], [9.346, 1.275, 5.212], [2.199, 8.386, 12.662], [1.461, 1.271, 8.584], [9.196, 4.045, 5.343], [7.499, 5.303, 13.402], [6.438, 6.992, 9.548], [6.114, 9.098, 11.767], [6.15, 9.936, 8.156], [1.002, 10.329, 8.003], [7.878, 5.618, 11.855], [3.392, 6.002, 7.386], [3.493, 7.612, 7.662], [7.633, 8.198, 9.797], [0.441, 7.893, 5.709], [5.853, 1.203, 6.194], [0.282, 7.858, 7.351], [1.754, 5.787, 7.452], [6.083, 5.442, 6.651], [9.695, 2.219, 12.382], [4.618, 10.489, 10.108], [0.398, 6.431, 8.161], [9.341, 2.633, 6.133], [6.653, 5.995, 10.8], [3.825, 3.271, 10.657], [2.081, 8.043, 5.437], [0.166, 2.857, 7.035], [4.703, 9.292, 6.028], [3.046, 4.235, 9.639], [6.062, 10.117, 6.539], [10.09, 9.16, 5.128], [4.133, 3.512, 15.284], [6.029, 2.026, 8.655], [3.636, 4.846, 14.514], [9.2, 10.286, 5.904], [0.658, 9.625, 9.484], [1.614, 3.719, 9.09], [7.484, 9.46, 10.938], [9.614, 5.577, 7.565], [8.875, 9.731, 11.674], [3.286, 2.897, 12.172], [10.025, 2.518, 9.852], [6.267, 6.156, 8.094], [4.838, 5.932, 14.658], [4.55, 5.86, 6.184], [2.017, 1.956, 11.979], [10.116, 6.56, 5.197], [7.469, 5.895, 5.878], [5.995, 3.833, 6.655], [8.076, 2.392, 7.112], [5.927, 0.554, 9.309], [3.396, 8.702, 11.616], [9.087, 5.544, 5.989], [9.718, 3.383, 11.291], [3.85, 4.76, 8.355], [1.324, 7.029, 12.106], [0.438, 4.476, 11.542], [5.051, 7.81, 9.791], [1.222, 5.78, 11.084], [6.465, 2.39, 7.137], [3.078, 4.317, 13.057], [0.409, 6.494, 9.762], [4.505, 2.064, 14.623], [6.375, 4.58, 20.132], [8.23, 0.592, 19.623], [4.672, 0.49, 21.863], [8.164, 1.752, 23.442], [9.873, 7.081, 19.649], [1.189, 5.904, 19.758], [3.0, 3.17, 18.546], [6.41, 2.903, 23.87], [9.946, 4.102, 16.317], [9.756, 8.253, 18.01], [9.91, 4.338, 22.339], [6.511, 1.844, 19.743], [4.672, 5.74, 21.857], [9.917, 0.462, 23.816], [1.161, 0.495, 21.858], [4.666, 7.0, 23.439], [6.838, 3.914, 16.33], [3.328, 1.104, 15.244], [9.92, 8.153, 23.869], [8.168, 8.468, 22.055], [4.669, 8.467, 22.05], [6.52, 9.825, 20.183], [9.862, 7.153, 16.262], [4.665, 1.752, 23.442], [8.21, 4.504, 18.432], [4.609, 5.914, 19.704], [8.17, 9.643, 18.144], [6.449, 3.359, 18.267], [5.83, 8.607, 16.262], [1.162, 1.753, 23.44], [6.318, 7.109, 19.956], [1.161, 3.219, 22.049], [1.163, 7.003, 23.435], [4.635, 1.908, 17.956], [2.867, 4.504, 20.161], [9.859, 3.33, 18.385], [6.421, 0.462, 23.813], [4.664, 3.214, 22.047], [2.914, 5.71, 23.801], [9.917, 9.59, 22.342], [8.16, 5.746, 21.858], [2.913, 4.333, 22.336], [8.162, 3.218, 22.051], [1.156, 5.743, 21.855], [8.264, 2.022, 17.83], [4.625, 4.451, 18.249], [1.25, 4.509, 18.143], [0.692, 5.674, 16.442], [2.794, 9.88, 20.204], [2.914, 8.15, 23.867], [1.419, 1.884, 17.914], [4.772, 0.763, 19.806], [10.019, 4.554, 20.158], [6.415, 5.71, 23.815], [9.906, 9.872, 20.225], [6.414, 8.152, 23.872], [6.364, 8.453, 18.41], [6.42, 9.585, 22.344], [8.172, 0.495, 21.86], [1.09, 0.583, 19.718], [8.064, 5.971, 19.76], [6.413, 4.337, 22.341], [0.818, 9.743, 18.081], [9.912, 2.904, 23.869], [2.914, 0.461, 23.809], [8.166, 7.0, 23.443], [2.913, 2.902, 23.867], [7.872, 7.104, 17.957], [9.955, 1.852, 19.771], [1.166, 8.47, 22.045], [9.911, 5.711, 23.811], [2.917, 9.586, 22.342], [8.381, 4.222, 11.134], [4.833, 0.054, 16.455], [4.762, 9.812, 18.451], [2.832, 8.549, 18.562], [10.096, 0.923, 15.519], [3.004, 9.342, 16.551], [7.214, 5.928, 15.532], [4.553, 7.186, 18.029], [0.452, 0.754, 11.401], [1.455, 0.45, 16.259], [2.974, 1.853, 19.997], [3.939, 7.564, 15.742], [1.279, 7.035, 17.931], [2.759, 8.174, 14.105], [9.011, 6.747, 11.806], [10.164, 8.26, 10.996], [2.873, 7.003, 20.061], [2.407, 5.571, 15.384], [1.0, 9.451, 12.399], [8.455, 2.221, 15.251]]}, "structure_after_r2SCAN": {"cell_angstrom": [10.5, 10.5, 29.0], "elements": "O O Si O O O O Si Si O O Si O O O Si O O Si Si Si O O Si O O O Si O O Si Si O O O O O Si Si O O O Si Si O O Si O O Si O O O O O O O O O Si O Si Si O O O O Si Si O O Si O Hf O Hf O Hf Hf O O Hf Hf O O O O Hf O O O O O O O Hf O Hf O Hf O Hf O O Hf O O Hf O O O Hf O Hf O O O O O Hf O O O Hf O O O O Hf Hf O Hf Hf Hf O O O Hf O O O O O Hf O Lu O Lu O O Pm O Lu Lu O Lu O O O Lu O O O Pm", "tags": "01110100010100111001001000001100110001001010111011101010000110101111011111221112112122221122211211111212211122222222111112111212122112122221122211111111111111111111", "positions_angstrom": [[2.293, 9.936, 7.104], [7.193, 0.366, 10.271], [4.665, 9.007, 10.732], [2.707, 5.394, 10.57], [10.026, 10.475, 7.309], [5.724, 0.712, 14.736], [7.614, 9.796, 6.0], [3.198, 8.731, 6.509], [0.568, 2.601, 8.577], [4.392, 1.626, 12.647], [9.346, 1.275, 5.212], [2.223, 8.212, 12.463], [1.461, 1.271, 8.584], [9.196, 4.045, 5.343], [7.444, 4.974, 13.224], [6.405, 6.959, 9.543], [5.996, 9.067, 11.721], [6.15, 9.936, 8.156], [1.002, 10.329, 8.003], [7.802, 5.437, 11.741], [3.392, 6.002, 7.386], [3.493, 7.612, 7.662], [7.602, 8.145, 9.815], [0.441, 7.893, 5.709], [5.853, 1.203, 6.194], [0.282, 7.858, 7.351], [1.754, 5.787, 7.452], [6.083, 5.442, 6.651], [9.528, 2.115, 12.323], [4.589, 10.5, 10.037], [0.398, 6.431, 8.161], [9.341, 2.633, 6.133], [6.565, 5.918, 10.757], [3.802, 3.001, 10.405], [2.081, 8.043, 5.437], [0.166, 2.857, 7.035], [4.703, 9.292, 6.028], [3.043, 4.147, 9.59], [6.062, 10.117, 6.539], [10.09, 9.16, 5.128], [3.783, 2.709, 15.014], [6.029, 2.026, 8.655], [3.535, 4.146, 14.316], [9.2, 10.286, 5.904], [0.597, 9.609, 9.482], [1.564, 3.756, 9.062], [7.408, 9.4, 10.946], [9.614, 5.577, 7.565], [8.797, 9.611, 11.707], [3.258, 2.494, 11.872], [9.994, 2.435, 9.802], [6.267, 6.156, 8.094], [4.814, 5.098, 14.531], [4.55, 5.86, 6.184], [1.91, 1.689, 11.689], [10.116, 6.56, 5.197], [7.469, 5.895, 5.878], [5.995, 3.833, 6.655], [8.076, 2.392, 7.112], [5.927, 0.559, 9.303], [3.207, 8.707, 11.279], [9.087, 5.544, 5.989], [9.636, 3.268, 11.218], [3.85, 4.76, 8.355], [1.262, 6.878, 12.034], [0.366, 4.341, 11.527], [5.03, 7.791, 9.721], [1.2, 5.608, 11.046], [6.465, 2.39, 7.137], [3.08, 3.848, 12.79], [0.408, 6.392, 9.751], [4.312, 1.345, 14.249], [6.152, 3.698, 19.627], [8.011, -0.256, 19.131], [4.437, -0.411, 21.357], [7.929, 0.851, 22.936], [9.626, 6.197, 19.205], [0.954, 5.038, 19.273], [2.78, 2.336, 18.022], [6.175, 2.002, 23.364], [9.715, 3.305, 15.813], [9.538, 7.429, 17.611], [9.676, 3.437, 21.833], [6.305, 0.975, 19.222], [4.437, 4.839, 21.351], [9.682, -0.439, 23.31], [0.926, -0.406, 21.352], [4.431, 6.099, 22.933], [6.654, 3.102, 15.858], [3.149, 0.298, 14.716], [9.685, 7.252, 23.363], [7.933, 7.567, 21.549], [4.434, 7.566, 21.544], [6.294, 8.962, 19.704], [9.583, 6.306, 15.828], [4.43, 0.851, 22.936], [8.007, 3.675, 17.93], [4.381, 5.054, 19.216], [7.942, 8.807, 17.682], [6.24, 2.511, 17.747], [5.713, 7.834, 15.866], [0.927, 0.852, 22.934], [6.083, 6.239, 19.509], [0.926, 2.318, 21.543], [0.929, 6.102, 22.929], [4.422, 1.074, 17.459], [2.636, 3.619, 19.652], [9.655, 2.467, 17.891], [6.186, -0.439, 23.307], [4.429, 2.313, 21.541], [2.679, 4.809, 23.295], [9.682, 8.689, 21.836], [7.925, 4.845, 21.352], [2.678, 3.432, 21.83], [7.927, 2.318, 21.545], [0.921, 4.842, 21.349], [8.067, 1.198, 17.302], [4.407, 3.616, 17.752], [1.029, 3.694, 17.624], [0.464, 4.885, 15.975], [2.54, 9.016, 19.715], [2.68, 7.249, 23.361], [1.157, 1.086, 17.412], [4.546, -0.064, 19.319], [9.817, 3.652, 19.656], [6.18, 4.809, 23.309], [9.684, 8.967, 19.702], [6.18, 7.251, 23.366], [6.13, 7.639, 18.002], [6.185, 8.684, 21.838], [7.937, -0.406, 21.354], [0.864, -0.267, 19.213], [7.822, 5.102, 19.286], [6.178, 3.436, 21.835], [0.571, 8.934, 17.565], [9.677, 2.003, 23.363], [2.68, -0.44, 23.303], [7.931, 6.099, 22.937], [2.678, 2.001, 23.361], [7.635, 6.283, 17.528], [9.72, 0.978, 19.279], [0.932, 7.569, 21.539], [9.676, 4.81, 23.305], [2.683, 8.685, 21.836], [8.333, 4.12, 10.904], [4.639, -0.738, 15.986], [4.531, 8.991, 17.987], [2.584, 7.701, 18.089], [9.929, 0.206, 14.931], [2.795, 8.562, 16.122], [7.127, 5.213, 15.365], [4.344, 6.377, 17.581], [0.267, 0.535, 11.4], [1.22, -0.339, 15.74], [2.738, 0.99, 19.461], [3.874, 6.827, 15.357], [0.989, 6.231, 17.49], [3.099, 7.768, 13.668], [8.933, 6.571, 11.758], [10.069, 8.084, 11.035], [2.64, 6.123, 19.575], [2.279, 4.956, 15.044], [0.967, 9.253, 12.454], [8.278, 1.574, 14.802]]}, "notes_on_the_results": {"known_limit": "Where our DFT code holds a lanthanide's 4f shell in the core, it uses pslibrary's PAW files with an added f projector. That projector was set by agreement with VASP, so a repeat in VASP isn't wholly independent. "}, "run_times": ["melt and quench of 2 cells with the learned potential PET-MAD, 64 runs (164 atoms): 2,552 to 5,030 s each on 4 vCPUs (AMD EPYC, Intel Xeon).", "r²SCAN relaxation in our DFT code, 128 runs (164 atoms): 147 to 1,136 s each on 16 vCPUs (AMD EPYC, Intel Xeon).", "HSE06 single point in our DFT code, 4 runs (164 atoms): 464 to 1,301 s each on 16 vCPUs (AMD EPYC, Intel Xeon)."]}